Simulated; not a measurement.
{"formula": "RbScS2", "space_group": "R-3m", "property": "infrared spectrum", "method": {"name": "r²SCAN, from the harmonic vibrations at Γ and the Born charges", "program": "dft", "known_error": "In our tests of r²SCAN on 200 measured infrared and Raman lines of 41 crystals, half of the frequencies were within 1.6% and nine in ten within 7%, soft ones worst, but no intensity was compared with a measurement."}, "notes": ["By symmetry, the optical modes are A1g + Eg, seen in Raman spectra alone; and 2A2u + 2Eu, seen in infrared spectra alone.", "Only a few kinds of bond are examined in naming a mode's motion, so it may also stretch others.", "The lines are at their harmonic, transverse frequencies. Stability away from Γ wasn't calculated. Intensities are areas, averaged over directions and for a mole of the formula as it's written. A relative one has the largest as 100, and is null where symmetry forbids the line. Brackets give the direction of the field that is absorbed. Only the main shares of the kinetic energy are given.", "The remaining notes are on the crystal's structure and ground state.", "The gap in r²SCAN is typically 20 to 30% too narrow, by our tests."], "values": {"infrared_active_lines": 4, "strongest_line_cm-1": 210, "its_intensity_km_per_mol": 1734, "total_intensity_km_per_mol": 2035, "highest_polar_longitudinal_frequency_cm-1": 369, "lines": [{"frequency_cm-1": 87, "symmetry": "Eu (⊥ c)", "relative_intensity": 0, "raman_active": false, "kinetic_energy": "Rb 55%, Sc 26%, S 19%"}, {"frequency_cm-1": 141, "symmetry": "A2u (∥ c)", "relative_intensity": 6, "raman_active": false, "kinetic_energy": "Rb 56%, S 31%"}, {"frequency_cm-1": 210, "symmetry": "Eu (⊥ c)", "relative_intensity": 100, "raman_active": false, "kinetic_energy": "Sc 51%, S 48%", "motion": "stretches Sc–S"}, {"frequency_cm-1": 213, "symmetry": "Eg", "relative_intensity": null, "raman_active": true, "kinetic_energy": "S 100%"}, {"frequency_cm-1": 294, "symmetry": "A1g", "relative_intensity": null, "raman_active": true, "kinetic_energy": "S 100%"}, {"frequency_cm-1": 331, "symmetry": "A2u (∥ c)", "relative_intensity": 11, "raman_active": false, "kinetic_energy": "Sc 64%, S 36%", "motion": "stretches Sc–S"}]}, "structure": {"cell": {"a": 3.85, "c": 22.754}, "sites": [["Rb", "3a", 0, 0, 0], ["Sc", "3b", 0, 0, 0.5], ["S", "6c", 0, 0, 0.2278]], "relaxed_in": "r²SCAN", "starting_structure": "a measured one from the Crystallography Open Database"}, "ground_state": {"method": "r²SCAN", "program": "dft", "energy_above_hull_meV_per_atom": 0, "magnetic_order": "none"}, "notes_on_the_results": {"notes": ["The Born charges, as means over directions and each element's atoms, are 1.33 for Rb, 3.46 for Sc and −2.40 for S. A line's dipole needn't follow from the mean Born charges, since their principal values run from 1.02 to 1.96 for Rb, from 1.63 to 4.38 for Sc and from −2.70 to −1.80 for S."]}, "run_times": {"this_property": ["r²SCAN DFPT Γ-point phonons, permittivity and Born charges with their ground state (4 atoms, 196 k-points, further k-points of its own for the field's response): 26 s on 4 vCPUs (AMD EPYC)."]}}